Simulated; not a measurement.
{"formula": "Cs2Li2US4", "space_group": "C2/m", "property": "electric field gradients and quadrupole couplings", "method": {"name": "r²SCAN+rVV10", "program": "dft", "known_error": "In our tests on 74 crystals, none a known magnet or with a U, 83 quadrupole couplings lay typically 10% from the measured ones, but small ones can be far off, and in four salts with nearly degenerate d orbitals Fe's Mössbauer splittings were mostly 1.6 to 3 times too large."}, "notes": ["The gradients are for atoms at rest. Vzz is the tensor's principal value of largest size. A coupling is the size of eQVzz/h, for the isotope's tabulated quadrupole moment Q (Stone, IAEA, INDC(NDS)-0833, 2021). A site's number counts its element's sites in the structure's order.", "Spin–orbit coupling is left out, which can move the gradients at and beside U. In our tests it moved some heavy elements' by next to nothing, and Bi's in Bi₂Se₃ by over half.", "The gradients are those of the magnetic state, whose order, uneven filling of the orbitals or slight distortion can give a site a gradient or an asymmetry that the structure's symmetry forbids. Where it makes a site's atoms differ, the largest is given. An NQR line leaves out the hyperfine field of that order, which would split it.", "The remaining notes are on the crystal's structure and ground state.", "A partly filled 5f shell has several states in r²SCAN, and a calculation can end in one that is up to 0.1 eV per atom above the lowest, with another gap and another ranking of the magnetic orders.", "The ground state's moments on uranium are the spins alone, without the orbital moments that spin–orbit coupling brings. The real moments on uranium, and their order, may be quite different, or they may vanish.", "r²SCAN puts the filled 5f levels of uranium too high and the empty ones too low, so the real gap may be much wider than r²SCAN's.", "r²SCAN+rVV10 can choose the wrong magnetic order, or give one to a crystal that really has none."], "caution": "Some of these results are doubtful; see the notes after them.", "values": {"sites": {"Cs": {"Vzz_1e21_V_per_m2": -7.79, "asymmetry": 0.03, "isotope": "133Cs", "quadrupole_coupling_size_MHz": 0.646, "highest_NQR_line_MHz": 0.138}, "Li": {"Vzz_1e21_V_per_m2": 0.055, "asymmetry": 0.94, "Vzz_axis": "at 60° to its shortest bond (to S)", "isotope": "7Li", "quadrupole_coupling_size_MHz": 0.054, "highest_NQR_line_MHz": 0.031}, "U": {"Vzz_1e21_V_per_m2": null}, "S1": {"Vzz_1e21_V_per_m2": 0.76, "asymmetry": 0.56, "isotope": "33S", "quadrupole_coupling_size_MHz": 1.28, "highest_NQR_line_MHz": 0.673}, "S2": {"Vzz_1e21_V_per_m2": -0.39, "asymmetry": 0.78, "isotope": "33S", "quadrupole_coupling_size_MHz": 0.652, "highest_NQR_line_MHz": 0.357}}}, "structure": {"cell": {"a": 15.004, "b": 4.16, "c": 7.898, "beta": 108.65}, "sites": [["Cs", "4i", 0.14, 0, 0.5623], ["Li", "4i", 0.3194, 0, 0.0152], ["U", "2a", 0, 0, 0], ["S", "4i", 0.189, 0, 0.1448], ["S", "4i", 0.4818, 0, 0.2166]], "relaxed_in": "r²SCAN+rVV10", "starting_structure": "a calculated one from the Alexandria database"}, "ground_state": {"method": "r²SCAN+rVV10", "program": "dft", "energy_above_hull_meV_per_atom": null, "magnetic_order": "ferromagnetic", "kind_of_order_is_decided_in_this_method": false}, "notes_on_the_results": {"notes": ["In 10²¹ V/m², Vzz comes out as +10.8 (asymmetry 0.42) at U. That isn't given as a value, since the f shell may be partly filled, and this calculation can't be relied on for which of its orbitals are filled.", "Where the asymmetry is near 1, Vzz's sign and axis say little.", "The remaining notes are on the crystal's structure and ground state.", "The magnetic order is undecided, since the lowest states are too close to rank with confidence.", "The gap can differ in other magnetic orders that lie close in energy.", "The f electrons can settle in several states here, and a plain start needn't reach the lowest. So after a first relaxation and search of the magnetic orders, the DFT code searched for it, on coarse settings and with no symmetry imposed. The r²SCAN+rVV10 structure and order were then found again, starting from that search's orbitals, which have less symmetry than the structure that is given, as the final ones may. A lower state may still exist, as in a larger cell. The crystal isn't compared with competing phases, since their orbitals weren't searched in that way. The ground state wasn't run with spin–orbit coupling."]}, "run_times": {"this_property": ["r²SCAN+rVV10 single point with electric field gradients (9 atoms, 200 k-points, spin-polarised): 5.7 min on 4 vCPUs (Intel Xeon)."]}}